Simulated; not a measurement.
{"place": "8.7 Å from the electrode's outer plane at interface 1, in the amorphous Al₂O₃", "stack": "amorphous Al₂O₃ between Ru(0001) electrodes", "series": ["C in place of O, in a stack of amorphous Al₂O₃ between Ru(0001) electrodes, by its depth", "Impurities in place of O in the middle of the oxide, in a stack of amorphous Al₂O₃ between Ru(0001) electrodes, by the element", "C in place of O in the middle of the oxide, for amorphous Al₂O₃ between electrodes, by the electrode"], "model": "The clean cell has 215 atoms and an area of 95 Å², with sides of 9.8 and 9.8 Å. It repeats the electrode and the oxide with no vacuum, so it's a shorted capacitor with two interfaces, whose outer planes of metal are 18.9 Å apart. The electrode is 5 atomic planes of hcp Ru(0001). It has r²SCAN's lattice. The oxide has its exact formula, with no further oxygen for the electrode. So thin a glass lies partly in layers along the electrodes. The learned potential PET-MAD melted the oxide and cooled it over 19 ps to its bulk's density, with springs that kept the electrode whole and the layers from mixing. r²SCAN took the lowest of 3 such stacks, tried 14 local disturbances on it (none of the last round lowered it by over 0.06 eV), and relaxed its atoms and period. It is one model, and a real interface has many structures. A barrier comes from a straight line through the oxide's inner potentials, extended towards the metal, though in a glass they can bend. ", "method": "Plane-wave PAW DFT, with waves that fade out about a cutoff of 510 eV and end at 561, a shifted 2×2×1 k-mesh and 0.2 eV of Gaussian smearing, extrapolated to none. The meta-GGA r²SCAN and the screened hybrid HSE06 each relaxed all the atoms, and the meta-GGA LAK is a single point on r²SCAN's structures. Each functional's last run had a search for lower electronic states, and a free spin unless a note says otherwise. A hybrid gives the oxide the widest gap of these, and is the least suited to the metal. The learned potential PET-MAD relaxed 43 starts at this site. r²SCAN relaxed 3 of the resulting forms, and then the lowest with its ions moved as for a higher and a lower charge. HSE06 began from r²SCAN's lowest, from any near rival of another charge, and with those moves if a level lay near the Fermi level. Before r²SCAN's lowest form was chosen, another learned potential relaxed 64 distortions of the best so far, and r²SCAN relaxed 3 of the new forms that it gave. The lattice is the clean stack's. Every formation energy includes r²SCAN's step to a 4×4×1 mesh, which is −0.00 eV. The oxide's band edges are its bulk's in the same functional, lined up by the potential at its inner atoms. A glass's lie in the tails of its bands. The cell is neutral, so any charge on the defect comes from the electrodes, whose Fermi level sets it. Every value is for this cell's 10.5 × 10¹³ defects per cm², with no correction to a lone defect. Inside the oxide that density favours smaller charges, lowers a positive defect's levels and raises a negative one's. No value has vibrations or temperature.", "known_errors": "Against 10 measured barriers for electrons, in stacks with stoichiometric interfaces, HSE06 was 1.34 eV off on average (42% of their size), mostly too low. That failed our check, as it did no better between like cases than predicting no change. Against 8 measured barriers for electrons, in stacks with oxidised interfaces, HSE06 was 0.80 eV off on average (25% of their size), mostly too low. That failed our check, as it did no better between like cases than predicting no change. A defect's shift of the barrier had the measured sign in 9 of 9 cases in HSE06, as a median over sites, though 7 of those medians were under 0.1 eV. No formation energy or size of a shift was checked. Where this model's barriers differ from a real gate's, a defect inside the oxide can take another charge there, and its energy differs by about its charge times that. In r²SCAN, doubling the cell's area (at one k-point) lowered the formation energies of charged defects inside the oxide by 0.07 to 0.21 eV in HfO₂ (four cases, averaging 3.5% of their mean size) and by 0.4 to 0.5 eV in SiO₂ (three, 23%). It moved two in amorphous Al₂O₃ by −0.1 and +0.7 eV, the second of which had rebuilt the small cell's glass, and two at an interface by up to 0.06 eV. A harder search, from other random starts, agreed within 0.02 eV in 22 of 23 sampled cases, and lowered one O vacancy in a glass by 1.4 eV (23%). Both used only PET-MAD. Further starts from another learned potential lowered 5 of 50 cases by over 0.1 eV, by a median of 0.4 eV (19%) and up to 4.8, and the method says whether this case had those. No search annealed, so a lower form can still be missed, above all in a glass.", "notes": ["In r²SCAN O191 has left its site, 9.4 Å from the electrode's outer plane at interface 1, in the amorphous Al₂O₃, for a place 2.9 Å away and 8.5 Å from the electrode's outer plane at interface 1, in the amorphous Al₂O₃. So the values are of the defect together with that rearrangement.", "In HSE06 and r²SCAN the bonding also changed over 5 Å from the defect (7 bonds), which is particular to this model, and the bands' shifts include that dipole. Atoms there moved by up to 0.9 Å, so in another cell the energy could differ by half an eV or more.", "With a free spin HSE06 makes a false magnet of this electrode (0.30 μB on its average atom), which its values here include.", "In HSE06 the spins of far atoms differ from the clean stack's, which adds noise to that energy."], "conventions": "A formation energy exchanges atoms with graphite and O₂ molecules. A solid element has its r²SCAN structure and no spin. Edges and peaks count from the Fermi level, and the near atoms' places from the defect, with z rising through the oxide from interface 1 to 2. The barrier runs from the Fermi level to the oxide's conduction edge, and HSE06's is for its own relaxed stack. The bands' shift fades towards a far electrode because the two are shorted. A peak is one in the density of Kohn–Sham states on the oxide's atoms near the defect, between −5 and +2.8 eV, and isn't a charge transition level. An orbital of both spins that lay wholly on those atoms would count as two states. The defect's charge state counts from the clean site, and is inferred from the count of electrons, the spin and the electrode's gain of Bader electrons, where those agree. Other charge states are given if they were found within 0.7 eV in r²SCAN, or 0.35 in HSE06. The electrode's gain is a tenth to four fifths of the charge, since the oxide's polarisation offsets part of it, and its outer layer can take part.", "the_site_in_the_clean_stack_in_r²SCAN": [{"atom": "O175", "bonds_angstrom": ["Al 1.81", "Al 1.85", "Al 1.85"], "bader_charge": -1.72}], "inferred_charge_state": {"HSE06": "0", "LAK": "0", "r²SCAN": "0"}, "other_charge_states_found_eV_higher": {"LAK": {"−1": 0.41}, "r²SCAN": {"−1": 0.37}}, "agreement_of_the_functionals": {"formation_energy": "the same sign in all, with a spread of 0.43 eV, or 6% of its mean size"}, "relaxed_structure": {"HSE06": {"bonds_angstrom": {"C216": {"O191": 1.54, "Al168": 1.95, "Al109": 2.08, "Al155": 2.1, "Al141": 2.17}}, "new_bonds_between_host_atoms_angstrom": {"Ru63–O201": 2.33, "Al87–O170": 2.04, "O89–Al156": 1.82, "O90–Al189": 1.8, "Al94–O116": 1.85, "O108–Al141": 1.85, "O120–Al144": 1.83, "O124–Al203": 2.27, "O125–Al155": 1.82, "Al136–O179": 2.12, "Al147–O191": 1.83, "Al156–O157": 1.94}, "broken_bonds_angstrom": {"O89–Al155": 3.26, "O90–Al144": 3.89, "O96–Al131": 3.0, "O100–Al186": 2.65, "O108–Al156": 3.29, "Al112–O138": 2.6, "O116–Al189": 3.15, "O127–Al194": 3.12, "Al141–O191": 3.3, "Al168–O191": 2.72, "Al174–O191": 4.79}, "largest_move_of_a_host_atom_angstrom": {"within 5 Å": 2.86, "beyond": 0.84}, "near_atoms_angstrom": {"C216": [0.0, 0.0, 0.0], "O191": [-0.92, -1.22, -0.22], "Al168": [0.96, 0.08, -1.69], "Al109": [-1.13, 1.48, 0.92], "Al155": [0.48, -1.91, 0.7], "Al141": [1.27, 0.3, 1.73], "O204": [0.58, 1.89, 1.5], "O111": [-2.32, 0.24, 1.55], "O179": [0.78, 1.98, -1.91], "O125": [0.85, -1.32, 2.39], "O195": [0.06, -1.16, -2.69], "Al147": [-1.47, -1.92, -1.82], "O114": [-1.87, -0.45], "O162": [1.68, -2.58, -0.28], "Al196": [-1.06, -2.1], "O198": [2.73, -0.15, -1.75], "O108": [3.03, 0.07, 1.23]}}, "r²SCAN": {"bonds_angstrom": {"C216": {"O191": 1.58, "Al168": 1.96, "Al109": 2.08, "Al141": 2.18}}, "new_bonds_between_host_atoms_angstrom": {"Al87–O170": 2.04, "O89–Al156": 1.83, "O90–Al189": 1.8, "Al94–O116": 1.85, "O108–Al141": 1.84, "O124–Al203": 2.27, "O125–Al155": 1.83, "Al136–O179": 2.12, "Al144–O191": 2.22, "Al147–O191": 1.85, "Al156–O157": 1.94}, "broken_bonds_angstrom": {"O89–Al155": 3.29, "O90–Al144": 3.73, "O96–Al131": 2.9, "O100–Al186": 2.67, "O108–Al156": 3.26, "Al112–O138": 2.61, "O116–Al189": 3.16, "O127–Al194": 3.03, "Al141–O191": 3.37, "Al168–O191": 2.78, "Al174–O191": 4.92}, "largest_move_of_a_host_atom_angstrom": {"within 5 Å": 2.92, "beyond": 0.9}}}, "other_minima_without_the_electronic_search": {"HSE06": [{"eV_higher": 0.92, "bonded_to": "four Al", "spin_in_the_oxide_muB": 1.0}], "r²SCAN": [{"eV_higher": 0.12, "bonded_to": "three Al and one O"}, {"eV_higher": 0.27, "bonded_to": "four Al and one O"}, {"eV_higher": 0.37, "bonded_to": "four Al", "spin_in_the_oxide_muB": 1.0}]}, "electrons": {"HSE06": {"those_edges_as_the_layer_of_defects_shifts_them_eV": {"valence": -3.49, "conduction": 1.95}, "peaks_that_it_adds_in_that_gap": [{"eV": -1.84, "state": "filled", "states_on_the_near_atoms": 3.8, "mostly_on": ["C216", "O191"]}], "bader_electrons_gained_by_the_electrode": 0.02, "bader_charges": {"C216": -1.73, "O191": -1.46, "Al168": 2.5, "Al109": 2.55, "Al155": 2.56, "Al141": 2.55}, "their_changes_from_the_clean_stack": {"O191": 0.28, "Al168": -0.08, "Al109": -0.03, "Al155": -0.01, "Al141": -0.02}, "spin_on_the_near_atoms_muB": 0.0, "shift_of_the_oxide's_bands_eV_by_distance_from_that_interface": {"4 Å": -0.08, "6 Å": -0.14, "10 Å": -0.02, "13 Å": 0.08, "15 Å": 0.02}}, "LAK": {"those_edges_as_the_layer_of_defects_shifts_them_eV": {"valence": -2.88, "conduction": 1.6}, "peaks_that_it_adds_in_that_gap": [{"eV": -1.65, "state": "filled", "states_on_the_near_atoms": 3.8, "mostly_on": ["C216", "O191"]}], "bader_electrons_gained_by_the_electrode": 0.06, "bader_charges": {"C216": -1.82, "O191": -1.45, "Al168": 2.53, "Al155": 2.58, "Al109": 2.58, "Al141": 2.57}, "their_changes_from_the_clean_stack": {"O191": 0.3, "Al168": -0.07, "Al155": -0.01, "Al109": -0.02, "Al141": -0.01}, "spin_on_the_near_atoms_muB": 0.0, "shift_of_the_oxide's_bands_eV_by_distance_from_that_interface": {"4 Å": -0.08, "6 Å": -0.15, "10 Å": -0.03, "13 Å": 0.11, "15 Å": 0.0}}, "r²SCAN": {"those_edges_as_the_layer_of_defects_shifts_them_eV": {"valence": -2.78, "conduction": 1.59}, "peaks_that_it_adds_in_that_gap": [{"eV": -1.49, "state": "filled", "states_on_the_near_atoms": 3.8, "mostly_on": ["C216", "O191"]}], "bader_electrons_gained_by_the_electrode": 0.06, "bader_charges": {"C216": -1.79, "O191": -1.45, "Al168": 2.52, "Al155": 2.57, "Al109": 2.57, "Al141": 2.56}, "their_changes_from_the_clean_stack": {"O191": 0.3, "Al168": -0.08, "Al155": -0.01, "Al109": -0.02, "Al141": -0.01}, "spin_on_the_near_atoms_muB": 0.0, "shift_of_the_oxide's_bands_eV_by_distance_from_that_interface": {"4 Å": -0.08, "6 Å": -0.15, "10 Å": -0.03, "13 Å": 0.1, "15 Å": 0.0}}}, "run_times": ["search of the defect's forms with the learned potential PET-MAD (215 atoms): 558 s on 16 vCPUs (AMD EPYC).", "relaxation with r²SCAN, 10 runs (215 atoms): 51 to 1,654 s each on 16 vCPUs (AMD EPYC, AMD EPYC 9755, Intel Xeon, Intel Xeon 6975P-C, Intel Xeon Platinum 8375C).", "single point with r²SCAN, 5 runs (215 atoms): 231 to 698 s each on 16 vCPUs (AMD EPYC).", "relaxations with a learned potential, and not DFT (215 atoms): 14 s on one shared H100.", "single point with HSE06 (215 atoms): 897 s on one H200.", "relaxation with HSE06 (215 atoms): 114 s on one H200.", "single point with HSE06, 2 runs (215 atoms): 234 to 255 s each on one H100.", "relaxation with HSE06, 4 runs (215 atoms): 1,998 to 6,534 s each on 32 vCPUs (AMD EPYC, Intel Xeon).", "run in the DFT code that needed a larger machine (215 atoms): 4,774 s on 32 vCPUs (AMD EPYC).", "relaxation with HSE06 (215 atoms): 111 s on one H100.", "single point with LAK, 3 runs (215 atoms): 1,282 to 1,354 s each on 16 vCPUs (AMD EPYC)."]}